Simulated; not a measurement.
{"material": "amorphous Hf₀.₇B₀.₃O₁.₅₉N₀.₁₈ on 4H-SiC", "family": "amorphous insulators on GaN and silicon carbide", "design": {"channel": "4H-SiC", "host": "Hf", "guest": "B", "share": 0.3, "nitrogen": 0.1}, "what": "one periodic stack of amorphous Hf₀.₇B₀.₃O₁.₅₉N₀.₁₈ and 4H-SiC(0001), with two interfaces", "formula": "Hf26B11C120H24N7O70Si120", "method": "Quenched from the melt with the learned potential PET-MAD, and partly relaxed in r²SCAN with the channel's inner planes held. The barriers use this stack's line-up, HSE06 edges for the channel, and dielectric-dependent PBE0 edges for the vibrating glass. The channel is two mirrored halves, whose backs are capped with hydrogen and face each other across a gap.", "check_against_measurements": {"summary": "Barriers for holes were compared with 18 photoemission values from three groups, mostly of simple oxides on GaN. A change of insulator within one group's values was 0.63 eV off, against 1.03 eV for predicting no change, but among the metal oxides alone it was hardly better than predicting no change. Barriers for electrons failed the same check (1.6 eV off, no better than no change), and oxynitrides, the interface's own dipole and the other properties are unchecked.", "properties": {"barrier for holes": {"bar": "missed, with an error in a change of 0.63 eV, where 0.5 was allowed and predicting no change gives 1.03", "least_change_taken_as_resolved": "0.65 eV"}}, "failed": {"barrier for electrons": "an error in a change of 1.63 eV, against a bar of 0.50 and 1.60 for predicting no change"}}, "known_limit": "Against 12 measured cases on GaN and SiC, ten of this method's conduction edges were within about 0.8 eV, as often high as low. MgO's was about 3 eV too low, and that of an oxide of Al and Ti 1.5 eV too high. So a change in the barrier for electrons between insulators was no better than predicting none.", "caveats": ["By our own rule, a cell is partly crystallised if its cations' strongest Bragg peak is over half a perfect crystal's. Glassy ones have 0.15 to 0.4 of it, and some lie between.", "The hybrid's gaps of these glasses can miss those of real films by about 2 eV either way. Silica's is 9.9 eV against a measured 8.9 (Afanas'ev and Stesmans, 2000), and MgO's barriers on GaN are 2.3 eV for holes and 0.1 for electrons, against a measured 1.2 and 2.8 (Supardan and colleagues, 2019)."], "against_photoemission": "This very pair wasn't compared. In the check's HfO₂ on 4H-SiC, the insulator's conduction edge over the channel's valence edge is 0.23 eV above one group's measured value, and the barrier for holes is 0.57 eV above one group's measured value. Nitrogen moves the valence edge, and this design may miss by another amount.", "quench_ps": 13.8, "partly_crystallised": false, "strongest_bragg_peak_of_the_cations": 0.251, "barriers_ev": {"electrons": 1.196, "holes": 1.377}, "r2scan_gap_at_one_k_point_ev": 2.966, "largest_force_left_ev_angstrom": 0.081, "structure_from_learned_potential": {"lattice_angstrom": [[9.228, 5.328, 0.0], [-9.228, 5.328, 0.0], [0.0, 0.0, 45.742]], "sites_fractional": [["Si", 0.9974, 0.5004, 0.5982], ["Si", 0.1662, 0.8338, 0.5988], ["Si", 0.002, 0.0031, 0.599], ["Si", 0.1635, 0.3329, 0.6001], ["Si", 0.3281, 0.6646, 0.5991], ["Si", 0.3334, 0.1699, 0.5992], ["Si", 0.4964, 0.5018, 0.5976], ["Si", 0.6665, 0.8363, 0.5989], ["Si", 0.5023, 0.0032, 0.5997], ["Si", 0.667, 0.3407, 0.5995], ["Si", 0.8353, 0.6701, 0.5988], ["Si", 0.8336, 0.1698, 0.5977], ["C", 0.1648, 0.6669, 0.5852], ["C", 0.3347, 0.0029, 0.586], ["C", 0.168, 0.1702, 0.5855], ["C", 0.329, 0.4996, 0.5852], ["C", 0.4975, 0.8336, 0.586], ["C", 0.4991, 0.3356, 0.5854], ["C", 0.6663, 0.669, 0.5858], ["C", 0.8333, 0.0011, 0.5852], ["C", 0.6658, 0.1711, 0.5858], ["C", 0.8329, 0.5022, 0.5848], ["C", 0.0011, 0.8362, 0.5853], ["C", 0.0008, 0.3354, 0.5851], ["Si", 0.1664, 0.6667, 0.5439], ["Si", 0.3337, 0.0007, 0.5443], ["Si", 0.1671, 0.1676, 0.5442], ["Si", 0.332, 0.4995, 0.544], ["Si", 0.4993, 0.8333, 0.5443], ["Si", 0.4998, 0.3334, 0.544], ["Si", 0.6668, 0.6673, 0.5441], ["Si", 0.8333, 0.9998, 0.544], ["Si", 0.6661, 0.1675, 0.5442], ["Si", 0.8331, 0.5001, 0.5438], ["Si", 0.0003, 0.8338, 0.5441], ["Si", 0.0005, 0.3338, 0.5439], ["C", 0.1667, 0.5, 0.5304], ["C", 0.3333, 0.8333, 0.5304], ["C", 0.1667, 1.0, 0.5304], ["C", 0.3333, 0.3333, 0.5304], ["C", 0.5, 0.6667, 0.5304], ["C", 0.5, 0.1667, 0.5304], ["C", 0.6667, 0.5, 0.5304], ["C", 0.8333, 0.8333, 0.5304], ["C", 0.6667, 1.0, 0.5304], ["C", 0.8333, 0.3333, 0.5304], ["C", 0.0, 0.6667, 0.5304], ["C", 0.0, 0.1667, 0.5304], ["Si", 0.1667, 0.5, 0.489], ["Si", 0.3333, 0.8333, 0.489], ["Si", 0.1667, 1.0, 0.489], ["Si", 0.3333, 0.3333, 0.489], ["Si", 0.5, 0.6667, 0.489], ["Si", 0.5, 0.1667, 0.489], ["Si", 0.6667, 0.5, 0.489], ["Si", 0.8333, 0.8333, 0.489], ["Si", 0.6667, 1.0, 0.489], ["Si", 0.8333, 0.3333, 0.489], ["Si", 0.0, 0.6667, 0.489], ["Si", 0.0, 0.1667, 0.489], ["C", 0.1667, 0.6667, 0.4752], ["C", 0.3333, 0.0, 0.4752], ["C", 0.1667, 0.1667, 0.4752], ["C", 0.3333, 0.5, 0.4752], ["C", 0.5, 0.8333, 0.4752], ["C", 0.5, 0.3333, 0.4752], ["C", 0.6667, 0.6667, 0.4752], ["C", 0.8333, 0.0, 0.4752], ["C", 0.6667, 0.1667, 0.4752], ["C", 0.8333, 0.5, 0.4752], ["C", 0.0, 0.8333, 0.4752], ["C", 0.0, 0.3333, 0.4752], ["Si", 0.1667, 0.6667, 0.434], ["Si", 0.3333, 0.0, 0.434], ["Si", 0.1667, 0.1667, 0.434], ["Si", 0.3333, 0.5, 0.434], ["Si", 0.5, 0.8333, 0.434], ["Si", 0.5, 0.3333, 0.434], ["Si", 0.6667, 0.6667, 0.434], ["Si", 0.8333, 0.0, 0.434], ["Si", 0.6667, 0.1667, 0.434], ["Si", 0.8333, 0.5, 0.434], ["Si", 0.0, 0.8333, 0.434], ["Si", 0.0, 0.3333, 0.434], ["C", 1.0, 0.5, 0.4203], ["C", 0.1667, 0.8333, 0.4203], ["C", 0.0, 0.0, 0.4203], ["C", 0.1667, 0.3333, 0.4203], ["C", 0.3333, 0.6667, 0.4203], ["C", 0.3333, 0.1667, 0.4203], ["C", 0.5, 0.5, 0.4203], ["C", 0.6667, 0.8333, 0.4203], ["C", 0.5, 1.0, 0.4203], ["C", 0.6667, 0.3333, 0.4203], ["C", 0.8333, 0.6667, 0.4203], ["C", 0.8333, 0.1667, 0.4203], ["Si", 1.0, 0.5, 0.3789], ["Si", 0.1667, 0.8333, 0.3789], ["Si", 0.0, 0.0, 0.3789], ["Si", 0.1667, 0.3333, 0.3789], ["Si", 0.3333, 0.6667, 0.3789], ["Si", 0.3333, 0.1667, 0.3789], ["Si", 0.5, 0.5, 0.3789], ["Si", 0.6667, 0.8333, 0.3789], ["Si", 0.5, 1.0, 0.3789], ["Si", 0.6667, 0.3333, 0.3789], ["Si", 0.8333, 0.6667, 0.3789], ["Si", 0.8333, 0.1667, 0.3789], ["C", 0.1667, 0.6667, 0.3651], ["C", 0.3333, 0.0, 0.3651], ["C", 0.1667, 0.1667, 0.3651], ["C", 0.3333, 0.5, 0.3651], ["C", 0.5, 0.8333, 0.3651], ["C", 0.5, 0.3333, 0.3651], ["C", 0.6667, 0.6667, 0.3651], ["C", 0.8333, 0.0, 0.3651], ["C", 0.6667, 0.1667, 0.3651], ["C", 0.8333, 0.5, 0.3651], ["C", 0.0, 0.8333, 0.3651], ["C", 0.0, 0.3333, 0.3651], ["H", 0.1667, 0.6667, 0.3417], ["H", 0.3333, 0.0, 0.3417], ["H", 0.1667, 0.1667, 0.3417], ["H", 0.3333, 0.5, 0.3417], ["H", 0.5, 0.8333, 0.3417], ["H", 0.5, 0.3333, 0.3417], ["H", 0.6667, 0.6667, 0.3417], ["H", 0.8333, 0.0, 0.3417], ["H", 0.6667, 0.1667, 0.3417], ["H", 0.8333, 0.5, 0.3417], ["H", 0.0, 0.8333, 0.3417], ["H", 0.0, 0.3333, 0.3417], ["Si", 0.9973, 0.5011, 0.9987], ["Si", 0.1638, 0.8333, 0.0002], ["Si", 0.999, 0.0014, 0.9999], ["Si", 0.1647, 0.3337, 0.9995], ["Si", 0.3305, 0.6679, 0.999], ["Si", 0.3315, 0.1653, 0.9997], ["Si", 0.4965, 0.5004, 0.0001], ["Si", 0.6678, 0.8346, 0.0024], ["Si", 0.4976, 1.0, 0.9999], ["Si", 0.6652, 0.3364, 0.9996], ["Si", 0.8273, 0.6705, 0.0005], ["Si", 0.8322, 0.168, 0.9994], ["C", 0.1642, 0.6664, 0.0133], ["C", 0.3319, 0.9998, 0.0136], ["C", 0.1665, 0.1672, 0.0135], ["C", 0.3308, 0.5016, 0.0128], ["C", 0.4993, 0.8339, 0.0133], ["C", 0.4973, 0.3332, 0.0134], ["C", 0.6627, 0.6668, 0.0148], ["C", 0.8329, 0.0017, 0.0143], ["C", 0.6647, 0.1683, 0.0128], ["C", 0.8317, 0.5039, 0.0127], ["C", 0.9969, 0.8335, 0.0132], ["C", 0.998, 0.335, 0.0132], ["Si", 0.1661, 0.6661, 0.0547], ["Si", 0.3333, 0.0002, 0.055], ["Si", 0.1668, 0.1668, 0.0549], ["Si", 0.3326, 0.5003, 0.0546], ["Si", 0.4997, 0.8333, 0.0551], ["Si", 0.4993, 0.333, 0.0548], ["Si", 0.666, 0.6666, 0.0557], ["Si", 0.8336, 0.0006, 0.0553], ["Si", 0.6663, 0.167, 0.0546], ["Si", 0.8333, 0.5009, 0.0547], ["Si", 0.9994, 0.8332, 0.0549], ["Si", 0.9997, 0.3338, 0.0546], ["C", 0.1667, 0.5, 0.0687], ["C", 0.3333, 0.8333, 0.0687], ["C", 0.1667, 1.0, 0.0687], ["C", 0.3333, 0.3333, 0.0687], ["C", 0.5, 0.6667, 0.0687], ["C", 0.5, 0.1667, 0.0687], ["C", 0.6667, 0.5, 0.0687], ["C", 0.8333, 0.8333, 0.0687], ["C", 0.6667, 1.0, 0.0687], ["C", 0.8333, 0.3333, 0.0687], ["C", 0.0, 0.6667, 0.0687], ["C", 0.0, 0.1667, 0.0687], ["Si", 0.1667, 0.5, 0.1101], ["Si", 0.3333, 0.8333, 0.1101], ["Si", 0.1667, 1.0, 0.1101], ["Si", 0.3333, 0.3333, 0.1101], ["Si", 0.5, 0.6667, 0.1101], ["Si", 0.5, 0.1667, 0.1101], ["Si", 0.6667, 0.5, 0.1101], ["Si", 0.8333, 0.8333, 0.1101], ["Si", 0.6667, 1.0, 0.1101], ["Si", 0.8333, 0.3333, 0.1101], ["Si", 0.0, 0.6667, 0.1101], ["Si", 0.0, 0.1667, 0.1101], ["C", 0.1667, 0.6667, 0.1239], ["C", 0.3333, 0.0, 0.1239], ["C", 0.1667, 0.1667, 0.1239], ["C", 0.3333, 0.5, 0.1239], ["C", 0.5, 0.8333, 0.1239], ["C", 0.5, 0.3333, 0.1239], ["C", 0.6667, 0.6667, 0.1239], ["C", 0.8333, 0.0, 0.1239], ["C", 0.6667, 0.1667, 0.1239], ["C", 0.8333, 0.5, 0.1239], ["C", 0.0, 0.8333, 0.1239], ["C", 0.0, 0.3333, 0.1239], ["Si", 0.1667, 0.6667, 0.1651], ["Si", 0.3333, 0.0, 0.1651], ["Si", 0.1667, 0.1667, 0.1651], ["Si", 0.3333, 0.5, 0.1651], ["Si", 0.5, 0.8333, 0.1651], ["Si", 0.5, 0.3333, 0.1651], ["Si", 0.6667, 0.6667, 0.1651], ["Si", 0.8333, 0.0, 0.1651], ["Si", 0.6667, 0.1667, 0.1651], ["Si", 0.8333, 0.5, 0.1651], ["Si", 0.0, 0.8333, 0.1651], ["Si", 0.0, 0.3333, 0.1651], ["C", 1.0, 0.5, 0.1788], ["C", 0.1667, 0.8333, 0.1788], ["C", 0.0, 0.0, 0.1788], ["C", 0.1667, 0.3333, 0.1788], ["C", 0.3333, 0.6667, 0.1788], ["C", 0.3333, 0.1667, 0.1788], ["C", 0.5, 0.5, 0.1788], ["C", 0.6667, 0.8333, 0.1788], ["C", 0.5, 1.0, 0.1788], ["C", 0.6667, 0.3333, 0.1788], ["C", 0.8333, 0.6667, 0.1788], ["C", 0.8333, 0.1667, 0.1788], ["Si", 1.0, 0.5, 0.2202], ["Si", 0.1667, 0.8333, 0.2202], ["Si", 0.0, 0.0, 0.2202], ["Si", 0.1667, 0.3333, 0.2202], ["Si", 0.3333, 0.6667, 0.2202], ["Si", 0.3333, 0.1667, 0.2202], ["Si", 0.5, 0.5, 0.2202], ["Si", 0.6667, 0.8333, 0.2202], ["Si", 0.5, 1.0, 0.2202], ["Si", 0.6667, 0.3333, 0.2202], ["Si", 0.8333, 0.6667, 0.2202], ["Si", 0.8333, 0.1667, 0.2202], ["C", 0.1667, 0.6667, 0.234], ["C", 0.3333, 0.0, 0.234], ["C", 0.1667, 0.1667, 0.234], ["C", 0.3333, 0.5, 0.234], ["C", 0.5, 0.8333, 0.234], ["C", 0.5, 0.3333, 0.234], ["C", 0.6667, 0.6667, 0.234], ["C", 0.8333, 0.0, 0.234], ["C", 0.6667, 0.1667, 0.234], ["C", 0.8333, 0.5, 0.234], ["C", 0.0, 0.8333, 0.234], ["C", 0.0, 0.3333, 0.234], ["H", 0.1667, 0.6667, 0.2574], ["H", 0.3333, 0.0, 0.2574], ["H", 0.1667, 0.1667, 0.2574], ["H", 0.3333, 0.5, 0.2574], ["H", 0.5, 0.8333, 0.2574], ["H", 0.5, 0.3333, 0.2574], ["H", 0.6667, 0.6667, 0.2574], ["H", 0.8333, 0.0, 0.2574], ["H", 0.6667, 0.1667, 0.2574], ["H", 0.8333, 0.5, 0.2574], ["H", 0.0, 0.8333, 0.2574], ["H", 0.0, 0.3333, 0.2574], ["O", 0.8983, 0.1523, 0.7335], ["O", 0.3196, 0.0349, 0.9176], ["B", 0.3424, 0.0681, 0.8868], ["O", 0.7969, 0.6801, 0.9636], ["O", 0.1253, 0.1432, 0.9066], ["B", 0.2258, 0.2133, 0.8861], ["O", 0.3303, 0.1535, 0.9636], ["Hf", 0.4732, 0.8278, 0.7279], ["O", 0.355, 0.8967, 0.6988], ["O", 0.1305, 0.8573, 0.7366], ["O", 0.6814, 0.3881, 0.6906], ["O", 0.6583, 0.8419, 0.6351], ["O", 0.2716, 0.3521, 0.8779], ["O", 0.8302, 0.168, 0.6328], ["B", 0.1923, 0.7969, 0.7555], ["O", 0.9885, 0.5015, 0.9629], ["O", 0.17, 0.3811, 0.7626], ["O", 0.8536, 0.6775, 0.6959], ["O", 0.3394, 0.8858, 0.7553], ["O", 0.431, 0.0255, 0.8736], ["Hf", 0.3219, 0.0502, 0.7251], ["O", 0.6681, 0.3514, 0.9638], ["Hf", 0.4193, 0.4788, 0.8501], ["O", 0.6229, 0.0204, 0.7499], ["O", 0.3291, 0.6826, 0.9632], ["O", 0.3173, 0.3131, 0.6859], ["B", 0.5174, 0.0091, 0.8937], ["N", 0.8693, 0.1044, 0.7994], ["Hf", 0.8815, 0.4696, 0.783], ["Hf", 0.7793, 0.5215, 0.8593], ["O", 0.4531, 0.2869, 0.9207], ["Hf", 0.8494, 0.1975, 0.8782], ["O", 0.2922, 0.4529, 0.8159], ["O", 0.5714, 0.4273, 0.8548], ["O", 0.6678, 0.3659, 0.6354], ["B", 0.955, 0.1771, 0.7077], ["O", 0.2125, 0.148, 0.7392], ["Hf", 0.328, 0.9734, 0.6612], ["O", 0.5686, 0.8541, 0.6864], ["O", 0.4751, 0.1713, 0.6849], ["O", 0.9947, 0.0035, 0.9644], ["Hf", 0.7296, 0.8189, 0.8802], ["Hf", 0.6687, 0.0059, 0.9392], ["O", 0.5857, 0.571, 0.6829], ["O", 0.494, 0.9852, 0.9634], ["O", 0.5206, 0.1696, 0.7412], ["Hf", 0.1389, 0.4858, 0.668], ["O", 0.1569, 0.1385, 0.7896], ["B", 0.7231, 0.7416, 0.9498], ["B", 0.6251, 0.2389, 0.6904], ["O", 0.0808, 0.3022, 0.6968], ["N", 0.8271, 0.1533, 0.9622], ["Hf", 0.7208, 0.0271, 0.6636], ["Hf", 0.0155, 0.1657, 0.9391], ["Hf", 0.9626, 0.4862, 0.9203], ["Hf", 0.4973, 0.3653, 0.6649], ["O", 0.6791, 0.8304, 0.964], ["Hf", 0.088, 0.2705, 0.8022], ["O", 0.8157, 0.0063, 0.9092], ["Hf", 0.673, 0.6164, 0.7252], ["Hf", 0.2392, 0.5875, 0.7859], ["B", 0.857, 0.0885, 0.8298], ["O", 0.357, 0.7541, 0.8115], ["Hf", 0.2887, 0.8043, 0.9369], ["N", 0.0141, 0.5454, 0.6904], ["O", 0.2879, 0.1385, 0.8721], ["O", 0.4827, 0.5002, 0.6334], ["O", 0.0174, 0.0183, 0.6341], ["O", 0.1382, 0.6634, 0.9104], ["O", 0.4842, 0.4596, 0.7369], ["O", 0.1688, 0.8363, 0.9647], ["O", 0.8368, 0.7306, 0.8661], ["O", 0.1579, 0.3228, 0.964], ["B", 0.1123, 0.0811, 0.7624], ["N", 0.099, 0.6497, 0.7641], ["O", 0.9759, 0.9684, 0.7574], ["O", 0.9839, 0.2004, 0.8455], ["O", 0.6604, 0.792, 0.7335], ["O", 0.7403, 0.2714, 0.7683], ["O", 0.5079, 0.508, 0.9647], ["O", 0.7001, 0.1703, 0.6882], ["O", 0.0334, 0.4372, 0.8022], ["O", 0.98, 0.3084, 0.9118], ["O", 0.4742, 0.8823, 0.9086], ["O", 0.3642, 0.6395, 0.7489], ["Hf", 0.2928, 0.4265, 0.7266], ["O", 0.9932, 0.4984, 0.6342], ["Hf", 0.4856, 0.6677, 0.6636], ["Hf", 0.1259, 0.1509, 0.6669], ["N", 0.541, 0.6943, 0.8577], ["O", 0.7924, 0.5115, 0.909], ["O", 0.154, 0.3279, 0.6368], ["O", 0.3382, 0.1747, 0.636], ["O", 0.8585, 0.3831, 0.87], ["Hf", 0.9866, 0.6539, 0.7232], ["B", 0.3663, 0.1617, 0.9353], ["B", 0.63, 0.1572, 0.754], ["O", 0.5082, 0.0048, 0.6363], ["O", 0.1793, 0.8343, 0.6343], ["O", 0.8097, 0.5641, 0.749], ["O", 0.6495, 0.1231, 0.9024], ["N", 0.3201, 0.5795, 0.6925], ["N", 0.7387, 0.9972, 0.8501], ["Hf", 0.7946, 0.9754, 0.7634], ["O", 0.8217, 0.5277, 0.8172], ["O", 0.1936, 0.0201, 0.6845], ["O", 0.3167, 0.6456, 0.6354], ["Hf", 0.8536, 0.5363, 0.6631], ["Hf", 0.6221, 0.4622, 0.9361], ["Hf", 0.5578, 0.8322, 0.825], ["O", 0.6535, 0.8165, 0.7916], ["O", 0.8453, 0.6699, 0.634], ["O", 0.6836, 0.7021, 0.9215], ["O", 0.9108, 0.0711, 0.6846]]}, "structure_after_r2scan": {"lattice_angstrom": [[9.228, 5.328, 0.0], [-9.228, 5.328, 0.0], [0.0, 0.0, 45.742]], "sites_fractional": [["Si", 0.9998, 0.4984, 0.5983], ["Si", 0.1672, 0.8311, 0.599], ["Si", 0.0033, 0.0003, 0.5991], ["Si", 0.1652, 0.3304, 0.6002], ["Si", 0.3306, 0.6626, 0.5994], ["Si", 0.3344, 0.167, 0.5994], ["Si", 0.4981, 0.4991, 0.5979], ["Si", 0.668, 0.8341, 0.5988], ["Si", 0.5041, 0.0007, 0.5997], ["Si", 0.669, 0.3379, 0.5994], ["Si", 0.8368, 0.6675, 0.5993], ["Si", 0.8351, 0.1676, 0.5981], ["C", 0.1669, 0.6652, 0.5854], ["C", 0.3357, 0.0005, 0.5862], ["C", 0.1691, 0.1677, 0.5856], ["C", 0.331, 0.4977, 0.5854], ["C", 0.499, 0.8316, 0.586], ["C", 0.5004, 0.3331, 0.5855], ["C", 0.6677, 0.6667, 0.5859], ["C", 0.8349, 0.9994, 0.5853], ["C", 0.6675, 0.1689, 0.5859], ["C", 0.8347, 0.5004, 0.5849], ["C", 0.0021, 0.8338, 0.5855], ["C", 0.0019, 0.3332, 0.5853], ["Si", 0.1667, 0.6663, 0.5441], ["Si", 0.3338, 0.0002, 0.5444], ["Si", 0.1673, 0.1672, 0.5443], ["Si", 0.3322, 0.4992, 0.5441], ["Si", 0.4994, 0.8328, 0.5444], ["Si", 0.4999, 0.3329, 0.5441], ["Si", 0.6671, 0.6668, 0.5443], ["Si", 0.8336, 0.9995, 0.5441], ["Si", 0.6665, 0.1672, 0.5443], ["Si", 0.8335, 0.4998, 0.544], ["Si", 0.0003, 0.8333, 0.5442], ["Si", 0.0007, 0.3333, 0.5441], ["C", 0.1667, 0.5, 0.5304], ["C", 0.3333, 0.8333, 0.5304], ["C", 0.1667, 1.0, 0.5304], ["C", 0.3333, 0.3333, 0.5304], ["C", 0.5, 0.6667, 0.5304], ["C", 0.5, 0.1667, 0.5304], ["C", 0.6667, 0.5, 0.5304], ["C", 0.8333, 0.8333, 0.5304], ["C", 0.6667, 1.0, 0.5304], ["C", 0.8333, 0.3333, 0.5304], ["C", 0.0, 0.6667, 0.5304], ["C", 0.0, 0.1667, 0.5304], ["Si", 0.1667, 0.5, 0.489], ["Si", 0.3333, 0.8333, 0.489], ["Si", 0.1667, 1.0, 0.489], ["Si", 0.3333, 0.3333, 0.489], ["Si", 0.5, 0.6667, 0.489], ["Si", 0.5, 0.1667, 0.489], ["Si", 0.6667, 0.5, 0.489], ["Si", 0.8333, 0.8333, 0.489], ["Si", 0.6667, 1.0, 0.489], ["Si", 0.8333, 0.3333, 0.489], ["Si", 0.0, 0.6667, 0.489], ["Si", 0.0, 0.1667, 0.489], ["C", 0.1667, 0.6667, 0.4752], ["C", 0.3333, 0.0, 0.4752], ["C", 0.1667, 0.1667, 0.4752], ["C", 0.3333, 0.5, 0.4752], ["C", 0.5, 0.8333, 0.4752], ["C", 0.5, 0.3333, 0.4752], ["C", 0.6667, 0.6667, 0.4752], ["C", 0.8333, 0.0, 0.4752], ["C", 0.6667, 0.1667, 0.4752], ["C", 0.8333, 0.5, 0.4752], ["C", 0.0, 0.8333, 0.4752], ["C", 0.0, 0.3333, 0.4752], ["Si", 0.1667, 0.6667, 0.434], ["Si", 0.3333, 0.0, 0.434], ["Si", 0.1667, 0.1667, 0.434], ["Si", 0.3333, 0.5, 0.434], ["Si", 0.5, 0.8333, 0.434], ["Si", 0.5, 0.3333, 0.434], ["Si", 0.6667, 0.6667, 0.434], ["Si", 0.8333, 0.0, 0.434], ["Si", 0.6667, 0.1667, 0.434], ["Si", 0.8333, 0.5, 0.434], ["Si", 0.0, 0.8333, 0.434], ["Si", 0.0, 0.3333, 0.434], ["C", 1.0, 0.5, 0.4203], ["C", 0.1667, 0.8333, 0.4203], ["C", 0.0, 0.0, 0.4203], ["C", 0.1667, 0.3333, 0.4203], ["C", 0.3333, 0.6667, 0.4203], ["C", 0.3333, 0.1667, 0.4203], ["C", 0.5, 0.5, 0.4203], ["C", 0.6667, 0.8333, 0.4203], ["C", 0.5, 1.0, 0.4203], ["C", 0.6667, 0.3333, 0.4203], ["C", 0.8333, 0.6667, 0.4203], ["C", 0.8333, 0.1667, 0.4203], ["Si", 1.0, 0.5, 0.3789], ["Si", 0.1667, 0.8333, 0.3789], ["Si", 0.0, 0.0, 0.3789], ["Si", 0.1667, 0.3333, 0.3789], ["Si", 0.3333, 0.6667, 0.3789], ["Si", 0.3333, 0.1667, 0.3789], ["Si", 0.5, 0.5, 0.3789], ["Si", 0.6667, 0.8333, 0.3789], ["Si", 0.5, 1.0, 0.3789], ["Si", 0.6667, 0.3333, 0.3789], ["Si", 0.8333, 0.6667, 0.3789], ["Si", 0.8333, 0.1667, 0.3789], ["C", 0.1667, 0.6667, 0.3651], ["C", 0.3333, 0.0, 0.3651], ["C", 0.1667, 0.1667, 0.3651], ["C", 0.3333, 0.5, 0.3651], ["C", 0.5, 0.8333, 0.3651], ["C", 0.5, 0.3333, 0.3651], ["C", 0.6667, 0.6667, 0.3651], ["C", 0.8333, 0.0, 0.3651], ["C", 0.6667, 0.1667, 0.3651], ["C", 0.8333, 0.5, 0.3651], ["C", 0.0, 0.8333, 0.3651], ["C", 0.0, 0.3333, 0.3651], ["H", 0.1667, 0.6667, 0.3417], ["H", 0.3333, 0.0, 0.3417], ["H", 0.1667, 0.1667, 0.3417], ["H", 0.3333, 0.5, 0.3417], ["H", 0.5, 0.8333, 0.3417], ["H", 0.5, 0.3333, 0.3417], ["H", 0.6667, 0.6667, 0.3417], ["H", 0.8333, 0.0, 0.3417], ["H", 0.6667, 0.1667, 0.3417], ["H", 0.8333, 0.5, 0.3417], ["H", 0.0, 0.8333, 0.3417], ["H", 0.0, 0.3333, 0.3417], ["Si", 0.9976, 0.4996, 0.9987], ["Si", 0.1648, 0.8321, 0.0001], ["Si", 0.9998, 0.9998, 0.0004], ["Si", 0.1652, 0.3322, 0.9999], ["Si", 0.3309, 0.6666, 0.9991], ["Si", 0.3321, 0.164, 0.9997], ["Si", 0.4973, 0.4992, 0.0002], ["Si", 0.6683, 0.833, 0.0026], ["Si", 0.4989, 0.9987, 0.9999], ["Si", 0.6658, 0.3354, 0.9998], ["Si", 0.8286, 0.6693, 0.0008], ["Si", 0.8328, 0.1663, 0.9994], ["C", 0.1645, 0.6652, 0.0134], ["C", 0.3329, 0.9988, 0.0136], ["C", 0.1674, 0.1662, 0.0137], ["C", 0.3316, 0.5005, 0.0129], ["C", 0.5001, 0.8327, 0.0134], ["C", 0.4977, 0.332, 0.0134], ["C", 0.6635, 0.6656, 0.015], ["C", 0.8334, 0.0002, 0.0145], ["C", 0.6653, 0.1675, 0.0128], ["C", 0.8324, 0.5028, 0.0129], ["C", 0.9982, 0.8323, 0.0134], ["C", 0.9987, 0.334, 0.0133], ["Si", 0.166, 0.6658, 0.0546], ["Si", 0.3335, 0.9999, 0.0549], ["Si", 0.167, 0.1666, 0.0549], ["Si", 0.3327, 0.5001, 0.0546], ["Si", 0.4998, 0.8331, 0.055], ["Si", 0.4992, 0.3327, 0.0548], ["Si", 0.666, 0.6663, 0.0557], ["Si", 0.8336, 0.0004, 0.0553], ["Si", 0.6663, 0.1668, 0.0546], ["Si", 0.8335, 0.5007, 0.0547], ["Si", 0.9996, 0.8329, 0.0549], ["Si", 0.9997, 0.3336, 0.0546], ["C", 0.1667, 0.5, 0.0687], ["C", 0.3333, 0.8333, 0.0687], ["C", 0.1667, 1.0, 0.0687], ["C", 0.3333, 0.3333, 0.0687], ["C", 0.5, 0.6667, 0.0687], ["C", 0.5, 0.1667, 0.0687], ["C", 0.6667, 0.5, 0.0687], ["C", 0.8333, 0.8333, 0.0687], ["C", 0.6667, 1.0, 0.0687], ["C", 0.8333, 0.3333, 0.0687], ["C", 0.0, 0.6667, 0.0687], ["C", 0.0, 0.1667, 0.0687], ["Si", 0.1667, 0.5, 0.1101], ["Si", 0.3333, 0.8333, 0.1101], ["Si", 0.1667, 1.0, 0.1101], ["Si", 0.3333, 0.3333, 0.1101], ["Si", 0.5, 0.6667, 0.1101], ["Si", 0.5, 0.1667, 0.1101], ["Si", 0.6667, 0.5, 0.1101], ["Si", 0.8333, 0.8333, 0.1101], ["Si", 0.6667, 1.0, 0.1101], ["Si", 0.8333, 0.3333, 0.1101], ["Si", 0.0, 0.6667, 0.1101], ["Si", 0.0, 0.1667, 0.1101], ["C", 0.1667, 0.6667, 0.1239], ["C", 0.3333, 0.0, 0.1239], ["C", 0.1667, 0.1667, 0.1239], ["C", 0.3333, 0.5, 0.1239], ["C", 0.5, 0.8333, 0.1239], ["C", 0.5, 0.3333, 0.1239], ["C", 0.6667, 0.6667, 0.1239], ["C", 0.8333, 0.0, 0.1239], ["C", 0.6667, 0.1667, 0.1239], ["C", 0.8333, 0.5, 0.1239], ["C", 0.0, 0.8333, 0.1239], ["C", 0.0, 0.3333, 0.1239], ["Si", 0.1667, 0.6667, 0.1651], ["Si", 0.3333, 0.0, 0.1651], ["Si", 0.1667, 0.1667, 0.1651], ["Si", 0.3333, 0.5, 0.1651], ["Si", 0.5, 0.8333, 0.1651], ["Si", 0.5, 0.3333, 0.1651], ["Si", 0.6667, 0.6667, 0.1651], ["Si", 0.8333, 0.0, 0.1651], ["Si", 0.6667, 0.1667, 0.1651], ["Si", 0.8333, 0.5, 0.1651], ["Si", 0.0, 0.8333, 0.1651], ["Si", 0.0, 0.3333, 0.1651], ["C", 1.0, 0.5, 0.1788], ["C", 0.1667, 0.8333, 0.1788], ["C", 0.0, 0.0, 0.1788], ["C", 0.1667, 0.3333, 0.1788], ["C", 0.3333, 0.6667, 0.1788], ["C", 0.3333, 0.1667, 0.1788], ["C", 0.5, 0.5, 0.1788], ["C", 0.6667, 0.8333, 0.1788], ["C", 0.5, 1.0, 0.1788], ["C", 0.6667, 0.3333, 0.1788], ["C", 0.8333, 0.6667, 0.1788], ["C", 0.8333, 0.1667, 0.1788], ["Si", 1.0, 0.5, 0.2202], ["Si", 0.1667, 0.8333, 0.2202], ["Si", 0.0, 0.0, 0.2202], ["Si", 0.1667, 0.3333, 0.2202], ["Si", 0.3333, 0.6667, 0.2202], ["Si", 0.3333, 0.1667, 0.2202], ["Si", 0.5, 0.5, 0.2202], ["Si", 0.6667, 0.8333, 0.2202], ["Si", 0.5, 1.0, 0.2202], ["Si", 0.6667, 0.3333, 0.2202], ["Si", 0.8333, 0.6667, 0.2202], ["Si", 0.8333, 0.1667, 0.2202], ["C", 0.1667, 0.6667, 0.234], ["C", 0.3333, 0.0, 0.234], ["C", 0.1667, 0.1667, 0.234], ["C", 0.3333, 0.5, 0.234], ["C", 0.5, 0.8333, 0.234], ["C", 0.5, 0.3333, 0.234], ["C", 0.6667, 0.6667, 0.234], ["C", 0.8333, 0.0, 0.234], ["C", 0.6667, 0.1667, 0.234], ["C", 0.8333, 0.5, 0.234], ["C", 0.0, 0.8333, 0.234], ["C", 0.0, 0.3333, 0.234], ["H", 0.1667, 0.6667, 0.2574], ["H", 0.3333, 0.0, 0.2574], ["H", 0.1667, 0.1667, 0.2574], ["H", 0.3333, 0.5, 0.2574], ["H", 0.5, 0.8333, 0.2574], ["H", 0.5, 0.3333, 0.2574], ["H", 0.6667, 0.6667, 0.2574], ["H", 0.8333, 0.0, 0.2574], ["H", 0.6667, 0.1667, 0.2574], ["H", 0.8333, 0.5, 0.2574], ["H", 0.0, 0.8333, 0.2574], ["H", 0.0, 0.3333, 0.2574], ["O", 0.9136, 0.1357, 0.7347], ["O", 0.3244, 0.0334, 0.9178], ["B", 0.3488, 0.0679, 0.887], ["O", 0.7996, 0.6787, 0.9641], ["O", 0.1365, 0.1474, 0.9073], ["B", 0.2388, 0.2182, 0.8871], ["O", 0.3292, 0.1499, 0.9638], ["Hf", 0.4847, 0.8169, 0.728], ["O", 0.3669, 0.8871, 0.6979], ["O", 0.1434, 0.8436, 0.7352], ["O", 0.6879, 0.3789, 0.6908], ["O", 0.6616, 0.838, 0.635], ["O", 0.2903, 0.3594, 0.8799], ["O", 0.8335, 0.1644, 0.6334], ["B", 0.2031, 0.7835, 0.7546], ["O", 0.9883, 0.4981, 0.9629], ["O", 0.1819, 0.3688, 0.7629], ["O", 0.8633, 0.6682, 0.6964], ["O", 0.3511, 0.8736, 0.7549], ["O", 0.4359, 0.0246, 0.8737], ["Hf", 0.3349, 0.0396, 0.725], ["O", 0.6684, 0.3503, 0.9641], ["Hf", 0.4326, 0.4763, 0.8503], ["O", 0.6362, 0.0056, 0.7515], ["O", 0.3298, 0.6807, 0.9634], ["O", 0.3249, 0.3052, 0.6865], ["B", 0.5224, 0.0047, 0.8932], ["N", 0.8793, 0.0906, 0.8002], ["Hf", 0.8912, 0.4581, 0.7832], ["Hf", 0.7912, 0.5194, 0.8597], ["O", 0.457, 0.2847, 0.9214], ["Hf", 0.8608, 0.1958, 0.8785], ["O", 0.3016, 0.4418, 0.8166], ["O", 0.5834, 0.4236, 0.8559], ["O", 0.6709, 0.3598, 0.6355], ["B", 0.9663, 0.1671, 0.7085], ["O", 0.2276, 0.1287, 0.7423], ["Hf", 0.3327, 0.9647, 0.661], ["O", 0.5851, 0.8462, 0.6874], ["O", 0.4808, 0.163, 0.6849], ["O", 0.9963, 0.0005, 0.9651], ["Hf", 0.7423, 0.8158, 0.8807], ["Hf", 0.6724, 0.0021, 0.9389], ["O", 0.5936, 0.5629, 0.6831], ["O", 0.4984, 0.9834, 0.9635], ["O", 0.5384, 0.1558, 0.7399], ["Hf", 0.1479, 0.4814, 0.6676], ["O", 0.1672, 0.1261, 0.792], ["B", 0.7246, 0.7386, 0.9503], ["B", 0.6304, 0.2292, 0.6909], ["O", 0.0903, 0.2944, 0.6978], ["N", 0.8275, 0.1485, 0.9624], ["Hf", 0.7307, 0.0211, 0.6639], ["Hf", 0.0203, 0.1619, 0.9396], ["Hf", 0.9673, 0.4826, 0.9201], ["Hf", 0.5034, 0.3584, 0.6649], ["O", 0.6799, 0.8272, 0.9644], ["Hf", 0.098, 0.2598, 0.8026], ["O", 0.825, 0.0035, 0.9102], ["Hf", 0.6809, 0.6016, 0.7253], ["Hf", 0.2502, 0.5766, 0.7861], ["B", 0.8674, 0.0795, 0.8306], ["O", 0.3707, 0.7438, 0.8112], ["Hf", 0.2918, 0.8031, 0.9371], ["N", 0.018, 0.5327, 0.6903], ["O", 0.2958, 0.1405, 0.8725], ["O", 0.4863, 0.4948, 0.6338], ["O", 0.0189, 0.0126, 0.6344], ["O", 0.1428, 0.6597, 0.9109], ["O", 0.4917, 0.4464, 0.7367], ["O", 0.1701, 0.8331, 0.9647], ["O", 0.8504, 0.7283, 0.867], ["O", 0.1586, 0.32, 0.9645], ["B", 0.1261, 0.0648, 0.7649], ["N", 0.1095, 0.6383, 0.7643], ["O", 0.9895, 0.9507, 0.7601], ["O", 0.9939, 0.1951, 0.8461], ["O", 0.6688, 0.7761, 0.735], ["O", 0.7507, 0.2569, 0.7694], ["O", 0.5115, 0.5075, 0.9648], ["O", 0.705, 0.1597, 0.6889], ["O", 0.0435, 0.4266, 0.8022], ["O", 0.9854, 0.3046, 0.9127], ["O", 0.4766, 0.8793, 0.9087], ["O", 0.3752, 0.6276, 0.7491], ["Hf", 0.3025, 0.4203, 0.7265], ["O", 0.9985, 0.4951, 0.6344], ["Hf", 0.4952, 0.6624, 0.6634], ["Hf", 0.1347, 0.1437, 0.6667], ["N", 0.5525, 0.6917, 0.8586], ["O", 0.7971, 0.5085, 0.9097], ["O", 0.1578, 0.3229, 0.6369], ["O", 0.3389, 0.1699, 0.6364], ["O", 0.8722, 0.3841, 0.8717], ["Hf", 0.9938, 0.6411, 0.7233], ["B", 0.3687, 0.1589, 0.9356], ["B", 0.6445, 0.143, 0.7541], ["O", 0.5107, 0.001, 0.6361], ["O", 0.1798, 0.8298, 0.6345], ["O", 0.817, 0.5491, 0.7494], ["O", 0.6572, 0.1175, 0.9011], ["N", 0.3295, 0.5735, 0.6924], ["N", 0.7497, 0.9904, 0.8511], ["Hf", 0.8077, 0.9579, 0.7644], ["O", 0.8336, 0.5154, 0.8179], ["O", 0.2017, 0.0139, 0.6851], ["O", 0.3239, 0.6447, 0.6358], ["Hf", 0.8587, 0.5294, 0.6628], ["Hf", 0.6258, 0.4618, 0.9362], ["Hf", 0.5715, 0.8267, 0.825], ["O", 0.67, 0.7998, 0.7936], ["O", 0.846, 0.6642, 0.6345], ["O", 0.6871, 0.7006, 0.9219], ["O", 0.9194, 0.0646, 0.6848]]}, "definitions": "The barrier for holes is the channel's valence edge less the insulator's, and that for electrons is the insulator's conduction edge less the channel's. By our own rule, the glass's valence edge passes over one filled level for every 20 anions, which in oxides usually puts it 0.2 to 0.7 eV under the highest, and with nitrogen can put it further. Its conduction edge passes over up to as many empty levels that are spread over fewer than ten atoms.", "run_times": ["r²SCAN and HSE06 on the channel's crystal (8 atoms): 8 s on 16 vCPUs (Intel Xeon).", "melt, quench and vibrations of the glass with PET-MAD, 6 runs (110 atoms): 1,158 to 2,225 s each on 4 vCPUs (AMD EPYC, Intel Xeon).", "r²SCAN relaxation of the glass in the DFT code, 6 runs (110 atoms): 190 to 702 s each on 16 vCPUs (AMD EPYC, Intel Xeon).", "levels of the glass in the DFT code, once with HSE06 and twice with dielectric-dependent PBE0, 6 runs (110 atoms): 440 to 835 s each on 16 vCPUs (AMD EPYC, Intel Xeon).", "melt and quench of the insulator on the channel with PET-MAD, 10 runs (282 atoms): 1,174 to 3,328 s each on 16 vCPUs (AMD EPYC).", "r²SCAN relaxation of the stack in the DFT code, 10 runs (378 atoms): 289 to 834 s each on 16 vCPUs (AMD EPYC, Intel Xeon)."]}